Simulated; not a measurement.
{"formula": "NaLiHSiB3O8", "space_group": "P2_1/c", "property": "a first look at the mean thermal expansion and, from orthorhombic up, each axis's", "method": {"name": "quasi-harmonic phonons in a learned potential, starting from the crystal as relaxed in r²SCAN", "program": "the learned potential PET-MAD", "settings": {"potential": "PET-MAD"}, "run_in": "PET-MAD", "by_quantity": ["bulk modulus: PET-MAD, Reuss's bound at 300 K, on a structure that the potential relaxed and DFT didn't", "Grüneisen parameter: PET-MAD, quasi-harmonic to first order, on a structure that the potential relaxed and DFT didn't, at 300 K", "heat capacity: PET-MAD, quasi-harmonic to first order, at constant pressure, on a structure that the potential relaxed and DFT didn't, at 300 K", "linear thermal expansion: PET-MAD, quasi-harmonic to first order, on a structure that the potential relaxed and DFT didn't, at 300 K; a mean over directions", "mean linear thermal expansion: PET-MAD, quasi-harmonic to first order, on a structure that the potential relaxed and DFT didn't; a mean over directions"], "in_general": "The potential, not DFT, relaxes the crystal, whose phonons are calculated with it pulled and pushed. Grüneisen's relation gives the expansion, at the volume of 0 K. A potential's phonons can change erratically with strain. Which axis expands most is often wrong. The potential gives the forces and stresses. Our own scripts relax the crystal and take its compliance and force constants by finite differences, phonopy interpolates those, and the scripts sum over the modes.", "caveats": ["This first-order formula was chosen here over the full quasi-harmonic one because it matched measured expansions better, and this crystal may have been among those compared."]}, "structure": {"cell": {"a": 6.743, "b": 13.808, "c": 7.671, "beta": 124.17}, "sites": [["Na", "4e", 0.028, 0.0081, 0.2451], ["Li", "4e", 0.4587, 0.1994, 0.1296], ["H", "4e", 0.3108, 0.6146, 0.0522], ["Si", "4e", 0.0429, 0.7477, 0.706], ["B", "4e", 0.233, 0.1514, 0.6864], ["B", "4e", 0.3181, 0.6502, 0.5813], ["B", "4e", 0.464, 0.0055, 0.7155], ["O", "4e", 0.029, 0.1536, 0.7101], ["O", "4e", 0.1239, 0.6581, 0.3581], ["O", "4e", 0.1868, 0.222, 0.5235], ["O", "4e", 0.248, 0.0513, 0.6206], ["O", "4e", 0.2743, 0.7159, 0.7069], ["O", "4e", 0.3184, 0.5467, 0.644], ["O", "4e", 0.4537, 0.1734, 0.8844], ["O", "4e", 0.4679, 0.591, 0.1645]], "relaxed_in": "r²SCAN", "starting_structure": "a measured one from the Crystallography Open Database"}, "values": {"mean_linear_thermal_expansion_at_300_K_by_a_learned_potential_in_10⁻⁶/K": 12.9, "mean_linear_thermal_expansion_from_300_to_1000_K_by_a_learned_potential_in_10⁻⁶/K": 16.0, "mean_Grüneisen_parameter_at_300_K_by_a_learned_potential": 0.88, "thermal_pressure_coefficient_at_300_K_by_a_learned_potential_in_MPa/K": 2.03, "Reuss_bulk_modulus_at_300_K_by_a_learned_potential_in_GPa": "50.3 (and 56.7 at 0 K without vibrations)", "heat_capacity_at_constant_pressure_at_300_K_by_a_learned_potential_in_J/(K·mol_of_atoms)": 14.0, "thermal_expansion_along_a_at_300_K_by_a_learned_potential_in_10⁻⁶/K": null, "thermal_expansion_along_b_at_300_K_by_a_learned_potential_in_10⁻⁶/K": null, "thermal_expansion_along_c_at_300_K_by_a_learned_potential_in_10⁻⁶/K": null}, "notes_on_the_results": {"notes": ["Thermal expansion, quasi-harmonic to first order, in the learned potential PET-MAD, which learned r²SCAN. The potential itself relaxed the crystal, to 9.85 Å³ per atom, and every value here is for that structure, which DFT didn't relax. The phonons are on a dense mesh, with the crystal pulled and pushed a little. This tool gives the axes only where the symmetry is clearly orthorhombic or higher. It leaves out electrons, spins, defects, melting and other changes of phase, and any anharmonicity beyond the modes' shift with strain.", "At 300 K the mean linear coefficient is 12.9 × 10⁻⁶/K. The mean coefficient is 6.2 at 100 K, 10.4 at 200 K, 14.5 at 400 K, 15.5 at 500 K, 16.6 at 700 K and 17.3 at 1000 K, and averages 16.0 from 300 to 1000 K. The modes and the stiffness are kept as at 0 K, so a real crystal's coefficient usually rises further when hot.", "At 300 K the coefficient is the mean Grüneisen parameter, 0.88, times the heat capacity, 2.30 J/(K cm³), over three times the bulk modulus, 52.3 GPa by Reuss's bound, all at the volume that zero-point motion gives at 0 K. The first two multiply to the thermal pressure coefficient, by which the pressure rises at fixed volume: 2.03 MPa/K.", "The lowest third of the modes, at 207 cm⁻¹ on average and with 61% of their kinetic energy on O, have a Grüneisen parameter of 1.13, and add 9.1 × 10⁻⁶/K to the mean coefficient. For the middle third (555 cm⁻¹, 58% on O) those are 0.65 and 3.3, and for the highest (1201 cm⁻¹, 41% on O) 0.35 and 0.6.", "Zero-point motion changes the static crystal's volume by +1.46%, and warming to 300 K by a further +0.69%. That takes the bulk modulus from the static crystal's 56.7 GPa to 50.3. The heat capacity at 300 K is 13.8 J/(K·mol of atoms) at constant volume, and 14.0 at constant pressure."]}, "run_times": {"this_calculation": ["The learned potential PET-MAD, relaxation (60 atoms): 53 s on 4 vCPUs (AMD EPYC).", "The learned potential PET-MAD, relaxation, and quasi-harmonic phonons in supercells (60-atom unit cell): 7.9 min on 16 vCPUs (Intel Xeon).", "Together these used 2.2 vCPU-hours."]}}